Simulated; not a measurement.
{"formula": "LaZrNi2", "space_group": "P4/mmm", "property": "orbital make-up of the electronic states", "method": {"name": "r²SCAN, with Löwdin's projections of the states", "program": "our DFT code", "known_error": "In our tests on 61 crystals, our DFT code and VASP agreed within 0.05 eV on a centre and 1 point on a share nine times in ten, but another choice of orbitals often changes a share by 10 to 60% of itself, and typically moves a centre by 0.1 eV, or by 0.3 for an early metal's d and 0.7 for a metal's p."}, "notes": ["Our DFT code projects the states on free atoms' orbitals, made orthogonal by Löwdin's method, and our own script averages over energy, so counts and shares are approximate.", "A shell's centre is the mean energy of the middle 80% of its filled states, over all its element's atoms, and its marks are the means around their 10% and 90% points. Its count includes its share of the bonds, so a formally empty shell has one too.", "Energies are from the Fermi level, and states are counted down to −12 eV, or −17 for La 5d and Zr 4d. A shell may have gaps between its marks, so its centre is a mean and needn't be a level. Weight in a distant band can pull a mark far out, and the centre too.", "Densities of states are of both spins, and are converged to about 5%, except beside narrow peaks and in dips. Those at the Fermi level are averaged over about 0.1 eV, so beside a steep edge they take in its tail.", "The rest of the states lies in shells that aren't named, such as most elements' outer s, or in no orbital, as between the atoms. Most metals' empty p shells aren't projected on, so their neighbours' counts and shares take in part of that weight.", "The d shell of La is wide enough to take in part of the neighbours' states, so its weight in the filled states and at the Fermi level can be too high.", "The f shell of La is empty in the free atom, so its count is mixed in from other states, and its weight in the filled states and at the Fermi level depends much on the projection."], "values": {"filled_shells": {"La 5d": {"electrons_per_atom": 2.5, "centre_eV": -1.86, "lower_mark_eV": -4.0, "upper_mark_eV": -0.2}, "La 4f": {"electrons_per_atom": 0.2, "centre_eV": -1.31, "lower_mark_eV": -2.8, "upper_mark_eV": -0.2}, "Zr 4d": {"electrons_per_atom": 3.2, "centre_eV": -2.49, "lower_mark_eV": -4.0, "upper_mark_eV": -0.4}, "Ni 3d": {"electrons_per_atom": 8.8, "centre_eV": -1.97, "lower_mark_eV": -2.9, "upper_mark_eV": -1.1}}, "states_at_the_fermi_level_per_eV_per_atom": 0.88, "mean_states_per_eV_per_atom_in_ranges_from_the_fermi_level": {"−1.5 to 0 eV": 1.09, "−0.3 to 0 eV": 0.96, "0 to 0.3 eV": 0.74, "0 to 1.5 eV": 0.89}, "shares_at_the_fermi_level_percent": {"La 5d": 29, "Ni 3d": 26, "Zr 4d": 23, "La 4f": 4, "the rest": 18}, "states_at_the_fermi_level_per_eV_per_atom_of_its_element": {"La 5d": 1.04, "La 4f": 0.13, "Zr 4d": 0.82, "Ni 3d": 0.45}}, "structure": {"cell": {"a": 3.277, "c": 7.079}, "sites": [["La", "1a", 0, 0, 0], ["Zr", "1b", 0, 0, 0.5], ["Ni", "2h", 0.5, 0.5, 0.3099]], "relaxed_in": "r²SCAN", "starting_structure": "a calculated one from the Alexandria database"}, "ground_state": {"method": "r²SCAN", "program": "our DFT code", "energy_above_hull_meV_per_atom": 84, "magnetic_order": "none"}, "notes_on_the_results": {"notes": ["Within 1.5 eV of the Fermi level the density of states, per eV and atom and averaged over about 0.1 eV, is highest (3.44) at the lower end of that range. Within 1.5 eV of the Fermi level it is lowest (0.61) at −0.80 eV."]}, "run_times": {"this_property": ["Our DFT code, r²SCAN single point with density of states (4 atoms, 605 k-points, 4,000-point k-mesh for the density of states): 32 s on 4 vCPUs (Intel Xeon)."]}}